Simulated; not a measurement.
{"material": "amorphous Ba₄₅Zn₃₂Si₂₃ oxide", "nominal_atomic_percent": {"Ba": 20.18, "O": 55.16, "Si": 10.31, "Zn": 14.35}, "how_its_cells_were_made": "The learned potential PET-MAD-S 1.6 cooled 6 melts of about 98 atoms (starting temperature 3900 to 4300 K) at 86 to 94 K/ps, with its pressure corrected to DFT's, to 45% of their starting temperature, and then to 300 K in a few ps. VASP, in r²SCAN+rVV10 without spin, then relaxed each glass's atoms and volume at 0 K. Springs kept the hot anions from pairing. So fast a quench leaves more disorder than a real glass has, and the composition may really crystallise or unmix.", "cell": "Number 2 of 6. One cell's values scatter about the glass's.", "atoms_in_the_cell": {"Ba": 20, "O": 54, "Si": 10, "Zn": 14}, "structure": {"method": "A learned potential's quench, last relaxed in r²SCAN+rVV10 by our DFT code.", "cubic_cell_side_angstrom": 11.717, "positions_angstrom": {"Ba": [[11.69, 4.85, 0.38], [6.64, 1.18, 8.83], [3.76, 1.22, 2.87], [4.26, 4.25, 9.86], [4.38, 7.18, 3.0], [5.65, 10.07, 0.39], [8.79, 4.82, 2.45], [6.03, 3.88, 4.93], [7.51, 4.83, 7.84], [8.74, 10.09, 6.46], [9.53, 8.62, 1.71], [10.53, 4.26, 5.46], [3.24, 2.19, 6.64], [3.56, 6.59, 7.02], [1.09, 10.48, 7.67], [1.82, 7.82, 10.27], [8.37, 0.88, 1.86], [5.71, 8.88, 8.65], [9.29, 7.58, 9.41], [2.05, 0.88, 11.06]], "O": [[11.31, 0.44, 0.35], [5.14, 1.41, 4.98], [7.32, 11.54, 4.47], [8.38, 2.82, 3.92], [11.38, 6.43, 10.22], [7.6, 8.36, 4.52], [7.37, 7.54, 7.08], [8.65, 0.51, 10.82], [9.32, 3.21, 0.44], [2.37, 10.99, 2.13], [3.94, 2.53, 0.35], [9.8, 9.76, 10.66], [5.81, 11.15, 6.66], [7.47, 10.08, 1.97], [4.19, 6.83, 9.59], [10.13, 11.6, 8.7], [1.61, 4.12, 8.53], [7.26, 5.42, 10.33], [5.29, 3.6, 7.61], [3.51, 9.19, 7.22], [1.5, 2.79, 1.55], [11.32, 6.8, 2.62], [3.58, 8.4, 0.76], [11.68, 2.7, 10.11], [10.59, 6.05, 7.32], [2.71, 5.51, 0.13], [5.87, 1.02, 1.36], [1.39, 10.27, 10.14], [3.85, 4.12, 3.05], [10.84, 8.72, 6.96], [0.09, 1.18, 3.17], [10.26, 0.29, 5.57], [4.59, 9.78, 3.97], [1.75, 1.47, 8.55], [0.19, 6.89, 5.21], [2.01, 11.49, 5.23], [8.62, 2.95, 8.97], [0.16, 9.56, 1.26], [7.82, 10.39, 9.03], [6.87, 8.01, 10.83], [11.35, 2.7, 7.43], [1.78, 8.31, 3.51], [1.61, 3.09, 4.16], [11.12, 3.79, 2.93], [4.85, 0.5, 10.69], [3.24, 4.53, 5.55], [1.16, 7.19, 7.69], [8.55, 6.56, 0.57], [8.1, 5.73, 5.19], [6.3, 2.73, 10.96], [1.88, 5.75, 3.57], [7.43, 1.54, 6.38], [5.64, 6.61, 5.24], [5.86, 6.23, 0.84]], "Si": [[9.09, 11.0, 9.84], [0.72, 2.74, 8.66], [0.57, 2.71, 2.87], [7.11, 6.56, 11.53], [7.2, 7.09, 5.49], [6.37, 0.55, 5.59], [2.63, 4.4, 4.1], [5.31, 1.7, 0.0], [11.53, 7.29, 6.77], [0.78, 7.01, 3.67]], "Zn": [[0.29, 5.52, 8.7], [6.63, 9.85, 3.65], [10.26, 1.79, 11.19], [3.1, 4.05, 1.22], [8.9, 1.41, 5.0], [4.41, 10.0, 5.86], [8.07, 3.6, 10.78], [2.0, 9.12, 1.47], [0.45, 11.43, 1.91], [11.54, 10.39, 11.18], [0.26, 0.36, 4.95], [4.24, 6.78, 11.55], [9.91, 1.74, 8.33], [2.55, 10.14, 3.93]]}}, "density": {"method": "The volume that VASP's r²SCAN+rVV10 gave after the learned potential's quench.", "known_error": "It was 4% from the measured density (root mean square) in 45 oxide glasses and dense films.", "g_per_cm3": 4.96}, "thermal_conductivity": {"method": "Calculated by the harmonic theory of Allen and Feldman, in r²SCAN+rVV10 without spin, by our plane-wave PAW DFT code. That relaxed the cell's atoms again at its volume, to 0.003 eV/Å, and found its force constants by perturbation theory, at 500 eV and Γ. They were interpolated to 4×4×4 wavevectors, with the long-ranged forces of the Born charges. A mode's diffusivity sums its couplings to the others by the heat flux, and we gave that sum's delta function a Gaussian's standard deviation of 0.83 meV, which is four spacings of the lower half of the modes. The modes have Bose–Einstein statistics, and the structure is frozen at every temperature. Anharmonicity, the long free paths of sound waves, any electrons' heat and a film's interfaces are left out.", "known_error": "It usually reads low, and it failed its check on films. For about 55 bulk oxide glasses at room temperature, it gave a median 0.8 of the measured value, and 0.65 to 1.1 for eight in ten. About a quarter of those were measured as diffusivities, which we multiplied by our own heat capacities. For 19 oxide and nitride films the median was 0.8 too, but that range was 0.5 to 1.6, and it predicted the changes between one laboratory's films no better than assuming none. In–Zn and In–Ga–Zn oxides read 0.45 to 0.75, and no oxide of Hf or Zr could be checked. Other temperatures are nearly unchecked, and the cold values can be much lower still, as Si₃N₄'s was at 100 K.", "at_300_k_w_per_m_k": 0.471, "along_x_y_and_z_at_300_k_w_per_m_k": [0.448, 0.486, 0.479], "by_temperature_w_per_m_k": {"100 K": 0.327, "150 K": 0.39, "200 K": 0.429, "250 K": 0.454, "300 K": 0.471, "400 K": 0.492, "500 K": 0.504, "600 K": 0.512}}, "dielectric_response": {"method": "Perturbation theory in r²SCAN+rVV10 by our DFT code, on a shifted 2×2×2 mesh, with the ions' part from the harmonic modes at Γ. One soft mode can dominate that part in a cell.", "known_error": "These weren't themselves checked against measurements. In 356 oxide cells both constants were a median 2% above those of a method in VASP, whose static constant erred by about 25% against measured oxides. That one was 1.6 to 1.8 times too high for five of nine films with much La or Zr, and only 0.4 to 0.6 of the four highest measured constants, those of Nb₂O₅, SrTa₂O₆, LaLuO₃ and a bismuth borate.", "electronic_dielectric_constant": 3.29, "static_dielectric_constant": 13.9, "mean_born_charges_e": {"Ba": 2.66, "O": -2.03, "Si": 3.0, "Zn": 1.87}}, "run_times": ["r²SCAN+rVV10 relaxation, perturbation theory with a field and Allen–Feldman sums in our DFT code (98 atoms): 612 s on 16 vCPUs (AMD EPYC)."]}